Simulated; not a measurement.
{"formula": "ScInSe3", "space_group": "Cmc2_1", "property": "second-order optical susceptibility", "method": {"name": "r²SCAN perturbation theory to third order, for the electrons at low frequency with the ions held, on the structure from r²SCAN+rVV10", "program": "The DFT code, with our own scripts for the figures over directions", "known_error": "In our tests on CdTe, ZnGeP₂, GaAs and ZnO, whose gaps in r²SCAN are under 1.5 eV, the largest entries were 1.2, 1.2, 1.35 and 3.2 times those measured with infrared light (ZnO's by Zu et al., arXiv:2304.14532), and a smaller entry was far rougher."}, "notes": ["The response has local fields but no excitons, and keeps r²SCAN's own gap, which is about 0.9 eV on its k-mesh, though a mesh can miss the band edges.", "d is half of χ⁽²⁾, in Voigt's notation with x, y and z along a, b and c. Symmetry, and Kleinman's at low frequency, gives the entries that aren't listed, and all change sign in the inverted crystal.", "A powder's d is Kurtz and Perry's root mean square over orientations, which ignores phase matching. The largest d is a size, without its sign."], "caution": "The crystal's structure or ground state is in some doubt; see the notes after the results.", "structure": {"cell": {"a": 3.884, "b": 19.191, "c": 6.852}, "sites": [["Sc", "4a", 0, 0.1662, 0], ["In", "4a", 0, 0.3608, 0.0144], ["Se", "4a", 0, 0.0838, 0.3145], ["Se", "4a", 0, 0.2454, 0.6566], ["Se", "4a", 0, 0.4135, 0.3617]], "relaxed_in": "r²SCAN+rVV10", "starting_structure": "a calculated one from the Alexandria database"}, "values": {"powder_d_pm_per_V": 12.7, "largest_d_with_pump_and_harmonic_polarised_alike_pm_per_V": 20.7, "light_polarised_for_that_d": "at θ = 58° from z and φ = 0° from x", "d_pm_per_V": {"d31": -19.7, "d33": 12.4, "d32": -0.16}, "refractive_indices_for_light_polarised": {"along a": 3.046, "along b": 2.472, "along c": 2.994}, "miller_ratio_pm_per_V": 0.035}, "ground_state": {"method": "r²SCAN+rVV10", "program": "dft", "energy_above_hull_meV_per_atom": 62, "magnetic_order": "none"}, "notes_on_the_results": {"notes": ["Miller's ratio is the powder's d over the cube of the mean linear susceptibility. The run bounds its own numerical error at 0.15 pm/V in an entry of d.", "The remaining notes are on the crystal's structure and ground state.", "In a separate calculation of its elastic constants at 0 K, a strain lowered the structure's energy, so it came out mechanically unstable. These values are for it undistorted.", "At its size, the gap in r²SCAN+rVV10 is typically 20 to 40% too narrow, by our tests, and can be under half the real one."]}, "run_times": {"this_property": ["r²SCAN DFPT Raman tensors and χ⁽²⁾ with their ground state (10 atoms, 36 k-points, 288-point k-mesh for the density and further k-points of its own for the field's response): 5.5 min on 16 vCPUs (AMD EPYC)."]}}